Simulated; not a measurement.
{"formula": "Hf4SiC2S", "space_group": "P-6m2", "property": "plasma frequency and Fermi velocity", "method": {"name": "r²SCAN", "program": "The DFT code and BoltzTraP2 26.3.1", "known_error": "In our tests on 28 metals, its plasma frequencies missed the measured ones by 13% in the median and were mostly too high, most of all in the magnets Fe and FeSn, at 1.7 and 2.6 times the measured."}, "notes": ["BoltzTraP2 interpolated the bands from 176 irreducible k-points. The sums over the Fermi surface are at 300 K, without spin–orbit coupling. The plasma frequency is Drude's, unscreened. All electrons are taken to have one mean free path λ, which isn't calculated. Correlations that make electrons heavier are left out."], "structure": {"cell": {"a": 3.327, "c": 12.673}, "sites": [["Hf", "2g", 0, 0, 0.3568], ["Hf", "2h", "1/3", "2/3", 0.1618], ["Si", "1a", 0, 0, 0], ["C", "2i", "2/3", "1/3", 0.2607], ["S", "1d", "1/3", "2/3", 0.5]], "relaxed_in": "r²SCAN", "starting_structure": "a calculated one from the Open Quantum Materials Database"}, "values": {"plasma_frequency_eV": 3.87, "rms_fermi_velocity_1e5_m_per_s": 4.75, "resistivity_times_mean_free_path_1e-16_ohm_m2": 16.4, "lowest_plasma_frequency_eV": 2.66, "highest_plasma_frequency_eV": 4.36, "resistivity_times_mean_free_path_along_best_axis_1e-16_ohm_m2": 12.8, "resistivity_times_mean_free_path_along_worst_axis_1e-16_ohm_m2": 36.6}, "ground_state": {"method": "r²SCAN", "program": "dft", "energy_above_hull_meV_per_atom": 82, "magnetic_order": "none"}, "notes_on_the_results": {"notes": ["The plasma frequency is 4.36 eV in the ab plane and 2.66 along c, with a root mean square of 3.87. On their own k-mesh, these sums have 0.39 states per eV and atom at the Fermi level.", "The resistivity times λ is 12.8 × 10⁻¹⁶ Ω m² in the ab plane and 36.6 along c, with a harmonic mean of 16.4."]}, "run_times": {"this_property": ["r²SCAN single point with band energies, 2 runs (8 atoms, 432 k-points): 23 s (bands at 72 k-points) and 35 s (bands at 176 k-points) on 4 vCPUs (AMD EPYC).", "r²SCAN single point with band energies (8 atoms, 432 k-points, bands at 320 k-points): 17 s on 16 vCPUs (AMD EPYC).", "BoltzTraP2, band interpolation and Boltzmann transport, 2 runs (8 atoms, 5 bands): 4 s (72 irreducible k-points) and 5 s (176 irreducible k-points) on 4 vCPUs (AMD EPYC).", "Together these used 9.0 vCPU-minutes."]}}